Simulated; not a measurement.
{"material": "amorphous Al₀.₇Y₀.₃O₁.₅ on monolayer MoTe₂", "family": "amorphous insulators on monolayer channels", "design": {"channel": "MoTe2", "host": "Al", "guest": "Y", "share": 0.3, "nitrogen": 0}, "what": "one periodic stack of amorphous Al₀.₇Y₀.₃O₁.₅ and monolayer MoTe₂, with two interfaces", "formula": "Al45Mo12Y19H8O100Te24", "method": "A stack is periodic, with one perfect trigonal prismatic sheet of 12 formula units between the two faces of a film of the insulator. The film was melted and quenched alone by the learned potential PET-MAD, with every mass set to 25 u, and four hydrogens on each face, which extra anions balance (two H₂O in an oxide). Restraints kept it within 21 Å, the anions apart, and each hydrogen on an anion near its face. That potential, with D3's dispersion, laid the sheet on the film and set the stack's height. Then r²SCAN+rVV10 relaxed its atoms for up to about eight steps at Γ, and r²SCAN at one other k-point lined up the sheet and the film's middle by the potentials at their atoms. The insulator's edges are medians over 6 cells of the glass alone, which PET-MAD quenched and r²SCAN relaxed. They are from PBE0 with 1/ε∞ of exact exchange, in one snapshot of PET-MAD's zero-point and 300 K vibrations. The sheet is cut from the 2H crystal, as r²SCAN+rVV10 relaxes that. Its edges are the free sheet's in HSE06, each moved as spin–orbit coupling moves r²SCAN's. The code is our DFT code, but for the crystal, the spin–orbit shifts and the glass's ε∞, which are VASP's.", "check_against_measurements": {"summary": "This method failed its check, against 20 barriers for holes by photoemission on MoS₂ and WS₂ of one or more layers. A change of insulator was 1.31 eV off (root mean square), where 0.5 was allowed and predicting no change gives 1.28. The values were 1.0 eV off, and the worst, one each of TiO₂ and ZnO, 2.5 eV. Three changes of channel on silica were 0.95 eV off, against 0.57. Six conduction edges by internal photoemission were from 0.4 eV too low to 1.4 eV too high. These figures are from before hydrogen was tethered to the anions in the melt. The channel's gap, which the barrier for electrons subtracts, is unchecked, as are the density, the permittivity and the bonds.", "properties": {}}, "caveats": ["The barriers rest on the dipoles of the film's faces, which the potential and the assumed amount of hydrogen set, and the standard errors leave that out. The potential feels no long-range field, and nothing keeps a film unpolarised. So a stack's barriers are for the film's middle, between faces whose own can differ by 2 eV. An insulator that is grown on a sheet may meet it quite differently, and its screening of the sheet's gap isn't included.", "A stack has a gap if r²SCAN gives it over 0.3 eV at its one k-point. The others are averaged in, and the mean is unsound if they are the majority.", "By our own rule, a cell is partly crystallised if its cations' strongest Bragg peak is over half a perfect crystal's. Glassy ones have 0.15 to 0.4 of it, and some lie between.", "The hybrid's gaps of these glasses can miss those of real films by about 2 eV either way. Silica's is 9.9 eV against a measured 8.9 (Afanas'ev and Stesmans, 2000).", "The quick quench leaves defects in some films, such as molecules of water, or silicon with under four anions."], "this_stack": {"electron_barrier_ev": 2.36, "hole_barrier_ev": 2.841, "r2scan_gap_at_one_k_point_ev": 1.489}, "mean_of_all_stacks": {"electron_barrier_ev": 2.07, "hole_barrier_ev": 3.133, "percent_with_a_gap": 100.0}, "partly_crystallised": false, "strongest_bragg_peak_of_the_cations": 0.14, "closest_pair_across_without_hydrogen": {"atoms": "Te–O", "angstrom": 3.01}, "hydrogens_on_no_anion": 0, "oxygens_with_two_or_more_hydrogens": 0, "quench_ps": 14.4, "structure_from_learned_potential": {"lattice_angstrom": [[12.271, 0.0, 0.0], [-6.135, 10.627, 0.0], [0.0, 0.0, 25.983]], "sites_fractional": [["Mo", 0.1764, 0.6553, 0.0647], ["Te", 0.8415, 0.3185, 0.9955], ["Te", 0.8452, 0.3236, 0.1349], ["Mo", 0.3409, 0.9862, 0.0663], ["Te", 0.0098, 0.6537, 0.9953], ["Te", 0.0082, 0.6537, 0.1337], ["Mo", 0.1756, 0.1539, 0.065], ["Te", 0.8428, 0.8217, 0.9956], ["Te", 0.8418, 0.8194, 0.1331], ["Mo", 0.3426, 0.4871, 0.0638], ["Te", 0.0085, 0.1534, 0.9954], ["Te", 0.0084, 0.1537, 0.1339], ["Mo", 0.5094, 0.8226, 0.0652], ["Te", 0.1749, 0.4874, 0.9955], ["Te", 0.177, 0.488, 0.1326], ["Mo", 0.5088, 0.3218, 0.0641], ["Te", 0.1771, 0.9879, 0.9958], ["Te", 0.174, 0.9867, 0.1348], ["Mo", 0.6763, 0.6534, 0.0636], ["Te", 0.3413, 0.3192, 0.9947], ["Te", 0.3429, 0.3215, 0.1335], ["Mo", 0.8416, 0.9875, 0.0646], ["Te", 0.5087, 0.6557, 0.9956], ["Te", 0.5106, 0.6535, 0.1326], ["Mo", 0.6793, 0.1549, 0.0668], ["Te", 0.3428, 0.8224, 0.996], ["Te", 0.3419, 0.8204, 0.135], ["Mo", 0.8428, 0.4864, 0.0641], ["Te", 0.5115, 0.1525, 0.9998], ["Te", 0.5096, 0.1562, 0.1345], ["Mo", 0.0096, 0.8208, 0.0644], ["Te", 0.6764, 0.4863, 0.9942], ["Te", 0.6759, 0.486, 0.1322], ["Mo", 0.0084, 0.3204, 0.0646], ["Te", 0.6757, 0.9889, 0.996], ["Te", 0.6769, 0.9866, 0.135], ["O", 0.1715, 0.8404, 0.3503], ["O", 0.2747, 0.2013, 0.7599], ["Al", 0.8169, 0.3179, 0.8265], ["O", 0.1917, 0.2051, 0.5597], ["O", 0.777, 0.6995, 0.6278], ["O", 0.2392, 0.4333, 0.5192], ["Al", 0.1693, 0.5229, 0.4965], ["O", 0.1552, 0.478, 0.2561], ["Al", 0.8646, 0.8497, 0.6595], ["Al", 0.5305, 0.3263, 0.3528], ["O", 0.6411, 0.6635, 0.8765], ["O", 0.9664, 0.6435, 0.7994], ["O", 0.9895, 0.2471, 0.602], ["Al", 0.1631, 0.9903, 0.3565], ["O", 0.2841, 0.0392, 0.5272], ["O", 0.1626, 0.1565, 0.351], ["O", 0.1045, 0.1924, 0.4562], ["Y", 0.541, 0.8006, 0.3391], ["O", 0.1554, 0.5584, 0.432], ["Al", 0.6263, 0.7002, 0.4632], ["Al", 0.8387, 0.128, 0.3317], ["Al", 0.491, 0.8892, 0.6176], ["O", 0.2493, 0.9647, 0.7137], ["O", 0.9287, 0.6346, 0.6918], ["O", 0.3922, 0.5244, 0.249], ["Al", 0.085, 0.572, 0.2735], ["O", 0.1159, 0.1517, 0.6621], ["Al", 0.3178, 0.7707, 0.7116], ["O", 0.4695, 0.7398, 0.6137], ["Al", 0.5002, 0.4141, 0.7268], ["O", 0.6571, 0.0022, 0.6144], ["Y", 0.815, 0.8629, 0.3802], ["O", 0.5896, 0.8053, 0.4236], ["O", 0.6681, 0.712, 0.5313], ["Al", 0.7437, 0.0172, 0.845], ["Y", 0.4226, 0.6199, 0.5469], ["Y", 0.2768, 0.8479, 0.5171], ["O", 0.8719, 0.4358, 0.8729], ["O", 0.3522, 0.6467, 0.7176], ["O", 0.8562, 0.578, 0.3813], ["O", 0.7163, 0.523, 0.8321], ["O", 0.8459, 0.164, 0.5089], ["O", 0.4252, 0.3138, 0.3055], ["Y", 0.4409, 0.0969, 0.693], ["O", 0.639, 0.1479, 0.7218], ["O", 0.6557, 0.6705, 0.3368], ["O", 0.8076, 0.3304, 0.5719], ["O", 0.2541, 0.0481, 0.2961], ["Al", 0.8724, 0.5711, 0.8563], ["O", 0.476, 0.5746, 0.4689], ["O", 0.7409, 0.6899, 0.4288], ["O", 0.2594, 0.269, 0.853], ["O", 0.8435, 0.4008, 0.7663], ["O", 0.1806, 0.3882, 0.7702], ["Al", 0.2231, 0.2845, 0.5021], ["O", 0.1935, 0.469, 0.6524], ["Al", 0.4117, 0.4359, 0.4332], ["Al", 0.7048, 0.5733, 0.3794], ["Al", 0.5367, 0.0941, 0.8344], ["O", 0.5424, 0.4408, 0.3992], ["O", 0.9304, 0.5138, 0.2562], ["O", 0.6806, 0.0678, 0.4238], ["Al", 0.9213, 0.4992, 0.5561], ["O", 0.0144, 0.4414, 0.5237], ["Al", 0.0603, 0.7411, 0.642], ["Al", 0.9784, 0.7904, 0.8152], ["Al", 0.3168, 0.6161, 0.2683], ["O", 0.4929, 0.4405, 0.7949], ["O", 0.3335, 0.1241, 0.6258], ["O", 0.2708, 0.7865, 0.772], ["O", 0.8936, 0.9821, 0.6187], ["O", 0.231, 0.7094, 0.2604], ["Al", 0.8397, 0.1019, 0.4461], ["Al", 0.6147, 0.5885, 0.8121], ["O", 0.8492, 0.9635, 0.4577], ["Al", 0.9675, 0.1357, 0.6475], ["O", 0.0042, 0.9113, 0.3809], ["O", 0.0044, 0.5627, 0.6128], ["O", 0.6502, 0.2539, 0.8158], ["O", 0.5676, 0.1851, 0.6173], ["O", 0.4287, 0.9604, 0.5767], ["Y", 0.6446, 0.1069, 0.5479], ["O", 0.0942, 0.8, 0.4714], ["O", 0.8907, 0.6019, 0.524], ["Al", 0.9963, 0.7606, 0.527], ["O", 0.4512, 0.1346, 0.8802], ["O", 0.2416, 0.0422, 0.4157], ["Al", 0.5628, 0.9225, 0.4548], ["O", 0.7014, 0.481, 0.5989], ["Al", 0.9604, 0.5533, 0.7432], ["Al", 0.6877, 0.3032, 0.7374], ["O", 0.9071, 0.8916, 0.7241], ["Al", 0.1093, 0.3256, 0.2795], ["O", 0.0273, 0.8693, 0.6516], ["Al", 0.6086, 0.1068, 0.3693], ["O", 0.4998, 0.5346, 0.5983], ["O", 0.8892, 0.1446, 0.703], ["Al", 0.931, 0.2897, 0.5521], ["O", 0.1114, 0.8013, 0.5762], ["O", 0.93, 0.1576, 0.3887], ["O", 0.4561, 0.9059, 0.6835], ["O", 0.943, 0.1981, 0.2753], ["Y", 0.8442, 0.4318, 0.326], ["Al", 0.1225, 0.2506, 0.3906], ["Y", 0.7957, 0.9217, 0.5437], ["O", 0.0392, 0.1266, 0.7848], ["O", 0.5377, 0.2008, 0.382], ["Y", 0.5745, 0.5299, 0.2744], ["O", 0.6228, 0.924, 0.5155], ["O", 0.0649, 0.5486, 0.3416], ["Al", 0.7603, 0.8338, 0.7563], ["O", 0.335, 0.6287, 0.3378], ["O", 0.5291, 0.2875, 0.7344], ["Al", 0.7664, 0.5558, 0.6664], ["Y", 0.6806, 0.0079, 0.698], ["O", 0.8394, 0.8004, 0.8098], ["O", 0.2701, 0.4115, 0.4046], ["O", 0.47, 0.7639, 0.2579], ["Y", 0.1101, 0.0229, 0.7274], ["Al", 0.2606, 0.9186, 0.7769], ["O", 0.2724, 0.6666, 0.5262], ["Y", 0.072, 0.9919, 0.4597], ["Y", 0.414, 0.2388, 0.8157], ["O", 0.6411, 0.543, 0.704], ["O", 0.1973, 0.7265, 0.6618], ["O", 0.7887, 0.9309, 0.8844], ["O", 0.0798, 0.5254, 0.7196], ["Al", 0.6934, 0.3372, 0.6158], ["O", 0.103, 0.3539, 0.345], ["O", 0.9098, 0.7262, 0.881], ["Y", 0.5202, 0.647, 0.6816], ["Al", 0.1167, 0.5582, 0.6521], ["Al", 0.4216, 0.1125, 0.5745], ["Y", 0.0572, 0.6811, 0.401], ["Y", 0.4112, 0.1457, 0.4578], ["Al", 0.1873, 0.2609, 0.7916], ["O", 0.2057, 0.2726, 0.2558], ["Y", 0.1409, 0.0183, 0.5933], ["Al", 0.8038, 0.7988, 0.8761], ["Al", 0.6608, 0.5986, 0.5816], ["Al", 0.2649, 0.2012, 0.2968], ["O", 0.8508, 0.1903, 0.8227], ["O", 0.9688, 0.8905, 0.5312], ["Al", 0.9078, 0.1335, 0.7697], ["O", 0.7, 0.8332, 0.6892], ["O", 0.4112, 0.0528, 0.7906], ["O", 0.7452, 0.9622, 0.3291], ["Y", 0.3146, 0.898, 0.2966], ["O", 0.4336, 0.9451, 0.4599], ["O", 0.6038, 0.011, 0.8559], ["O", 0.7635, 0.9784, 0.7791], ["O", 0.5339, 0.1897, 0.5228], ["O", 0.7514, 0.208, 0.3348], ["O", 0.4975, 0.9609, 0.3396], ["Al", 0.2152, 0.4973, 0.7241], ["O", 0.3879, 0.429, 0.692], ["O", 0.3623, 0.3022, 0.4722], ["O", 0.7445, 0.3949, 0.6781], ["O", 0.1244, 0.9153, 0.8025], ["Al", 0.2002, 0.5097, 0.3744], ["Y", 0.2559, 0.3337, 0.6291], ["O", 0.6123, 0.6978, 0.7712], ["O", 0.6689, 0.4449, 0.3232], ["O", 0.7381, 0.6181, 0.2311], ["H", 0.9206, 0.1479, 0.2443], ["H", 0.809, 0.6049, 0.2345], ["H", 0.3293, 0.4343, 0.2453], ["H", 0.5095, 0.7838, 0.2245], ["H", 0.4874, 0.165, 0.9138], ["H", 0.5852, 0.695, 0.8851], ["H", 0.6762, 0.4336, 0.8244], ["H", 0.259, 0.3184, 0.8815]]}, "structure_after_r2scan": {"lattice_angstrom": [[12.271, 0.0, 0.0], [-6.135, 10.627, 0.0], [0.0, 0.0, 25.983]], "sites_fractional": [["Mo", 0.2048, 0.6168, 0.0621], ["Te", 0.8554, 0.28, 0.9908], ["Te", 0.8601, 0.2874, 0.1355], ["Mo", 0.3424, 0.9351, 0.0639], ["Te", 0.0248, 0.6167, 0.9977], ["Te", 0.0245, 0.616, 0.1259], ["Mo", 0.2042, 0.1156, 0.0638], ["Te", 0.8558, 0.7857, 0.9928], ["Te", 0.8593, 0.7834, 0.1346], ["Mo", 0.3436, 0.4359, 0.0633], ["Te", 0.0246, 0.1172, 0.9993], ["Te", 0.0243, 0.1187, 0.1274], ["Mo", 0.5248, 0.7983, 0.0645], ["Te", 0.1911, 0.4495, 0.9905], ["Te", 0.191, 0.4504, 0.1339], ["Mo", 0.5252, 0.2976, 0.0636], ["Te", 0.1926, 0.9512, 0.9909], ["Te", 0.1888, 0.9482, 0.1355], ["Mo", 0.7048, 0.6158, 0.0634], ["Te", 0.3575, 0.2823, 0.9919], ["Te", 0.3584, 0.2836, 0.1354], ["Mo", 0.8443, 0.9386, 0.064], ["Te", 0.5233, 0.6176, 0.0008], ["Te", 0.5251, 0.6154, 0.1273], ["Mo", 0.7064, 0.117, 0.0655], ["Te", 0.3599, 0.7851, 0.9914], ["Te", 0.355, 0.7814, 0.1349], ["Mo", 0.8445, 0.4358, 0.0617], ["Te", 0.5259, 0.1148, 0.0029], ["Te", 0.5232, 0.1163, 0.1287], ["Mo", 0.0255, 0.7972, 0.0622], ["Te", 0.6904, 0.4499, 0.9906], ["Te", 0.6936, 0.4486, 0.1345], ["Mo", 0.0238, 0.2976, 0.0626], ["Te", 0.6908, 0.9519, 0.9928], ["Te", 0.6921, 0.9501, 0.1369], ["O", 0.1624, 0.8524, 0.3523], ["O", 0.2797, 0.2069, 0.7603], ["Al", 0.8272, 0.3234, 0.8254], ["O", 0.183, 0.2124, 0.5604], ["O", 0.7787, 0.7072, 0.6281], ["O", 0.2286, 0.4416, 0.5175], ["Al", 0.1618, 0.5334, 0.4961], ["O", 0.1421, 0.4895, 0.2561], ["Al", 0.8661, 0.8568, 0.6608], ["Al", 0.5186, 0.335, 0.3546], ["O", 0.6513, 0.6653, 0.8781], ["O", 0.9734, 0.6465, 0.7948], ["O", 0.9713, 0.2481, 0.6012], ["Al", 0.1531, 0.0021, 0.3582], ["O", 0.2799, 0.048, 0.5302], ["O", 0.1516, 0.1666, 0.3525], ["O", 0.092, 0.2019, 0.457], ["Y", 0.5299, 0.8116, 0.3401], ["O", 0.1492, 0.5734, 0.4323], ["Al", 0.6171, 0.7099, 0.4658], ["Al", 0.8273, 0.1367, 0.3326], ["Al", 0.4887, 0.8966, 0.6176], ["O", 0.2572, 0.9758, 0.7136], ["O", 0.9333, 0.6401, 0.6895], ["O", 0.3771, 0.5319, 0.249], ["Al", 0.0735, 0.5847, 0.2739], ["O", 0.1179, 0.1612, 0.6625], ["Al", 0.3189, 0.7779, 0.711], ["O", 0.4691, 0.7476, 0.6143], ["Al", 0.5136, 0.428, 0.731], ["O", 0.656, 0.0081, 0.6129], ["Y", 0.802, 0.8679, 0.3801], ["O", 0.5798, 0.8123, 0.4241], ["O", 0.6646, 0.721, 0.5334], ["Al", 0.7495, 0.0221, 0.8446], ["Y", 0.4071, 0.6177, 0.5509], ["Y", 0.2706, 0.8565, 0.5183], ["O", 0.8854, 0.4427, 0.8713], ["O", 0.3516, 0.6527, 0.7166], ["O", 0.8455, 0.5872, 0.3824], ["O", 0.73, 0.5295, 0.8298], ["O", 0.8354, 0.1725, 0.5079], ["O", 0.4132, 0.3235, 0.3073], ["Y", 0.446, 0.1097, 0.6936], ["O", 0.6408, 0.1546, 0.7205], ["O", 0.6483, 0.6801, 0.3369], ["O", 0.8023, 0.3401, 0.5714], ["O", 0.2434, 0.0591, 0.2978], ["Al", 0.8858, 0.5773, 0.8535], ["O", 0.4668, 0.584, 0.4722], ["O", 0.7283, 0.697, 0.4299], ["O", 0.2597, 0.2798, 0.8518], ["O", 0.8527, 0.4032, 0.7644], ["O", 0.1803, 0.3902, 0.766], ["Al", 0.21, 0.2921, 0.5032], ["O", 0.2077, 0.4769, 0.6474], ["Al", 0.4002, 0.4464, 0.4352], ["Al", 0.6934, 0.5812, 0.3803], ["Al", 0.5445, 0.1056, 0.8373], ["O", 0.5299, 0.4503, 0.4006], ["O", 0.9178, 0.5278, 0.2581], ["O", 0.6695, 0.0743, 0.4245], ["Al", 0.9172, 0.5077, 0.5555], ["O", 0.0047, 0.4477, 0.5206], ["Al", 0.0628, 0.7478, 0.6418], ["Al", 0.9756, 0.7894, 0.8086], ["Al", 0.3055, 0.6269, 0.2686], ["O", 0.5068, 0.4523, 0.7985], ["O", 0.3358, 0.1538, 0.6261], ["O", 0.2721, 0.7947, 0.771], ["O", 0.8976, 0.9906, 0.6201], ["O", 0.2215, 0.722, 0.2614], ["Al", 0.829, 0.1082, 0.4462], ["Al", 0.6349, 0.6054, 0.8107], ["O", 0.8386, 0.9702, 0.4586], ["Al", 0.9712, 0.1479, 0.6468], ["O", 0.9929, 0.9199, 0.3813], ["O", 0.0107, 0.5702, 0.6099], ["O", 0.6608, 0.2603, 0.8146], ["O", 0.5648, 0.1932, 0.6182], ["O", 0.4233, 0.9695, 0.5789], ["Y", 0.6384, 0.1153, 0.5475], ["O", 0.0875, 0.8094, 0.4723], ["O", 0.8838, 0.6115, 0.5256], ["Al", 0.99, 0.7702, 0.5277], ["O", 0.4716, 0.1597, 0.8842], ["O", 0.2293, 0.0523, 0.4182], ["Al", 0.5525, 0.9284, 0.4555], ["O", 0.6974, 0.4878, 0.6007], ["Al", 0.9656, 0.5543, 0.7392], ["Al", 0.6933, 0.3094, 0.7387], ["O", 0.9077, 0.8928, 0.7266], ["Al", 0.0973, 0.337, 0.2796], ["O", 0.0309, 0.8782, 0.6533], ["Al", 0.5976, 0.1159, 0.3708], ["O", 0.4965, 0.5363, 0.5995], ["O", 0.8909, 0.1503, 0.7029], ["Al", 0.9234, 0.2977, 0.5506], ["O", 0.1062, 0.8099, 0.5763], ["O", 0.9198, 0.1681, 0.3894], ["O", 0.4585, 0.914, 0.684], ["O", 0.9319, 0.2058, 0.2765], ["Y", 0.8325, 0.4412, 0.327], ["Al", 0.1116, 0.2617, 0.3914], ["Y", 0.7859, 0.9309, 0.5471], ["O", 0.0426, 0.1302, 0.7833], ["O", 0.5262, 0.2095, 0.384], ["Y", 0.5555, 0.5354, 0.2765], ["O", 0.6139, 0.9303, 0.5158], ["O", 0.056, 0.56, 0.3422], ["Al", 0.756, 0.8358, 0.7555], ["O", 0.3244, 0.6386, 0.3381], ["O", 0.5358, 0.297, 0.7365], ["Al", 0.7697, 0.5643, 0.6666], ["Y", 0.683, 0.0154, 0.6966], ["O", 0.8214, 0.7774, 0.8069], ["O", 0.2596, 0.4224, 0.4055], ["O", 0.4626, 0.7714, 0.2592], ["Y", 0.1129, 0.0292, 0.7265], ["Al", 0.2642, 0.9278, 0.7773], ["O", 0.2639, 0.674, 0.5284], ["Y", 0.0563, 0.0008, 0.4599], ["Y", 0.4171, 0.2498, 0.8183], ["O", 0.6527, 0.5568, 0.7078], ["O", 0.2019, 0.734, 0.6596], ["O", 0.8024, 0.9362, 0.8805], ["O", 0.0841, 0.5276, 0.7138], ["Al", 0.6917, 0.345, 0.6169], ["O", 0.0929, 0.3651, 0.3453], ["O", 0.9224, 0.7339, 0.8766], ["Y", 0.52, 0.6546, 0.6832], ["Al", 0.1267, 0.5651, 0.6468], ["Al", 0.4179, 0.1241, 0.5757], ["Y", 0.0473, 0.6916, 0.4018], ["Y", 0.3999, 0.1559, 0.4598], ["Al", 0.1896, 0.2664, 0.7896], ["O", 0.1939, 0.2833, 0.2567], ["Y", 0.1337, 0.0258, 0.5929], ["Al", 0.8115, 0.8001, 0.8753], ["Al", 0.6588, 0.6066, 0.5824], ["Al", 0.2526, 0.2116, 0.2979], ["O", 0.8582, 0.194, 0.8224], ["O", 0.9635, 0.9009, 0.5324], ["Al", 0.9108, 0.1366, 0.7688], ["O", 0.7036, 0.8402, 0.6883], ["O", 0.4127, 0.0606, 0.7957], ["O", 0.7345, 0.9708, 0.3302], ["Y", 0.3038, 0.9105, 0.2983], ["O", 0.4237, 0.9511, 0.4603], ["O", 0.6129, 0.022, 0.858], ["O", 0.7651, 0.9823, 0.7784], ["O", 0.5275, 0.1983, 0.5233], ["O", 0.7396, 0.2164, 0.336], ["O", 0.4867, 0.9707, 0.3406], ["Al", 0.2188, 0.4996, 0.7196], ["O", 0.3988, 0.4401, 0.6967], ["O", 0.3505, 0.3114, 0.4737], ["O", 0.7461, 0.4023, 0.6789], ["O", 0.1216, 0.9183, 0.7995], ["Al", 0.1894, 0.5212, 0.3746], ["Y", 0.2834, 0.3306, 0.6318], ["O", 0.6055, 0.7033, 0.7706], ["O", 0.657, 0.4534, 0.3252], ["O", 0.708, 0.6002, 0.2279], ["H", 0.9092, 0.1538, 0.246], ["H", 0.7828, 0.5938, 0.2336], ["H", 0.3135, 0.4417, 0.2453], ["H", 0.5007, 0.7971, 0.2258], ["H", 0.5195, 0.2008, 0.9146], ["H", 0.5883, 0.682, 0.8919], ["H", 0.6845, 0.4392, 0.8248], ["H", 0.2565, 0.3317, 0.8787]]}, "definitions": "The barrier for holes is the channel's valence edge less the insulator's, and that for electrons is the insulator's conduction edge less the channel's. By our own rule, the glass's valence edge passes over one filled level for every 20 anions, which in oxides usually puts it 0.2 to 0.7 eV under the highest, and with nitrogen can put it further. Its conduction edge passes over up to as many empty levels that are spread over fewer than ten atoms.", "run_times": ["r²SCAN and HSE06 on the channel in our DFT code, 2 runs (3 to 12 atoms): 17 to 235 s each on 16 vCPUs (AMD EPYC, Intel Xeon).", "melt, quench and vibrations of the glass with PET-MAD, 6 runs (115 atoms): 1,015 to 2,264 s each on 4 vCPUs (AMD EPYC, Intel Xeon).", "r²SCAN relaxation of the glass in our DFT code, 6 runs (115 atoms): 102 to 998 s each on 16 vCPUs (AMD EPYC, Intel Xeon).", "levels of the glass in our DFT code, once with HSE06 and twice with dielectric-dependent PBE0, 6 runs (115 atoms): 194 to 282 s each on 16 vCPUs (AMD EPYC, Intel Xeon).", "melt and quench of the film with PET-MAD, 16 runs (172 atoms): 1,478 to 4,420 s each on 4 vCPUs (AMD EPYC, Intel Xeon).", "relaxation of the sheet on the film with PET-MAD and D3, 16 runs (208 atoms): 349 to 1,325 s each on 4 vCPUs (AMD EPYC, Intel Xeon).", "r²SCAN+rVV10 relaxation of the stack in our DFT code, 16 runs (208 atoms): 93 to 242 s each on 16 vCPUs (AMD EPYC, Intel Xeon)."]}